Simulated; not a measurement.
{"formula": "BaTi4Te8", "space_group": "R-3m", "property": "magnetic moments under pressure", "method": {"name": "r²SCAN+rVV10, from cells of slightly less and more volume with the shape and atoms relaxed, at 0 K", "program": "dft", "known_error": "In our tests of r²SCAN on three strongly magnetic metals, the net moment's fall with pressure was within 12% of the measured one in two of them, but three times too small in YFe₂, and in 29 crystals whose d ln m/d ln V was 1 or more, another meta-GGA found no magnetic order in half, and typically differed by a factor of two in the rest."}, "notes": ["The values leave out spin–orbit coupling.", "The remaining notes are on the crystal's structure and ground state.", "r²SCAN+rVV10 can give a metal moments that are too large, or that the real one lacks, and can choose the wrong order."], "caution": "The crystal's structure or ground state is in some doubt; see the notes after the results.", "structure": {"cell": {"a": 7.744, "c": 25.075}, "sites": [["Ba", "3a", 0, 0, 0], ["Ti", "3b", 0, 0, 0.5], ["Ti", "9d", 0.5, 0, 0.5], ["Te", "6c", 0, 0, 0.2334], ["Te", "18h", 0.1636, 0.8364, 0.5663]], "relaxed_in": "r²SCAN+rVV10", "starting_structure": "a calculated one from the Alexandria database"}, "values": {"log_moment_slope_with_log_volume": 0.44, "hydrostatic_bulk_modulus_GPa": 26.7}, "ground_state": {"method": "r²SCAN+rVV10", "program": "dft", "energy_above_hull_meV_per_atom": 59, "magnetic_order": "ferromagnetic", "kind_of_order_is_decided_in_this_method": false}, "notes_on_the_results": {"notes": ["With 2% less and more volume (steps of 0.02 in ln V), and the shape and atoms relaxed, in the same magnetic order, the pressure changes by +0.56 and −0.51 GPa, which is a bulk modulus of 26.7 GPa. Each 1% of volume changes a by 0.21% and c by 0.57%.", "The integral of the spin density's size, which is 0.27 μB per atom, changes by −0.88% when squeezed and by +0.88% when stretched, so d ln m/d ln V is 0.44. The net moment changes by +0.016 and −0.009 μB per formula unit.", "The remaining notes are on the crystal's structure and ground state.", "The magnetic order is undecided, since the lowest states are too close to rank with confidence."]}, "run_times": {"this_property": ["r²SCAN+rVV10 relaxation in a fixed cell, 5 runs (13 atoms, 245 k-points, spin-polarised): from 34 s (2 steps) to 88 s (3 steps) on 16 vCPUs, summing to 5.1 min."]}}